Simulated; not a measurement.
{"what": "the Sb 3d and O 1s XPS lines at a defect", "defect": "a dangling bond on Si, backed by three O", "passivant": "Sb in place of the Si", "place": "4.6 Å into the amorphous SiO₂ from interface 1, the Si face, (0001), of 4H-SiC under SiO₂", "stack": "SiO₂ on the polar faces of 4H-SiC", "series": ["XPS lines: one dangling bond's passivants (at H189, a dangling bond on Si, backed by three O) in a stack of SiO₂ on the polar faces of 4H-SiC, by the passivant", "XPS lines: Sb in place of the Si on the dangling bonds in a stack of SiO₂ on the polar faces of 4H-SiC"], "model": "The clean cell has 282 atoms and is 11.1 × 11.1 Å in the plane. It repeats 15 Å of 4H-SiC and 11 Å of amorphous SiO₂, with no vacuum. In the plane the 4H-SiC has r²SCAN's lattice constant (a = 3.078 Å). The film is one small, fully bonded network of about 2.2 g/cm³, which stands in for the glass. Interface 1 has 11 Si–O bonds to the film, with one C adatom on three Si. Interface 2 has eight C–Si and three C–O bonds to the film. The cell is one of 48 networks that were annealed by switching bonds under a model of springs, with eight H atoms on chosen sorts of site. The learned potential PET-MAD relaxed the lowest, and r²SCAN chose among eight for a low energy, a clean gap, a small field in the channel and a usual density. The cell was aged until 47 anneals and pushes with PET-MAD proposed nothing that r²SCAN put 0.01 eV lower. r²SCAN then relaxed its atoms and its period. A real interface has many local structures, and this is only one.", "method": "XPS binding energies by ΔSCF in VASP 6.6.1, with plane waves to 420 eV and PAW potentials, in the screened hybrid HSE06, the meta-GGA r²SCAN and the GGA PBEsol, each self-consistent. A binding energy is the total energy with one core electron taken from one atom, less the ground state's, with the atoms held. The valence electrons relax about the hole. The hole is spherical and has no spin, and the other core electrons are frozen, so there are no multiplets, spin–orbit splittings, satellites or widths. The structures were relaxed beforehand in our DFT code's HSE06. The runs have the one k-point (¼, ¼, ¼). The electron leaves the cell, and the hole's periodic images are removed by this study's own solution of Komsa and Pasquarello's model, with the layers' calculated optical permittivities. That leaves a lone hole at its nearest interface, with the thick layer on each side going on for ever, and with any layer of under 8.5 Å between them as it is. No layer has free carriers. The defect has the lowest form that a search found near its site, from starts that were built by rule or proposed by learned potentials. It's named as it was built, and its bonds show what it became. Only a few of the added and near atoms have a hole. Most near ones were picked for a bond to an added atom or for the largest change of their potential in our DFT code, so they aren't typical. Each charge has the spin that a search for lower electronic states found in our DFT code, and keeps it with the hole. Of the charges that stayed at the defect, those given are up to three that HSE06 has lowest as the Fermi level crosses the gap of 4H-SiC, with the one at its top, and the neutral one of a bare O vacancy. None under −4 was tried, and those over +4 only for some impurities and added protons. The defect's own images are removed by that model too, with static permittivities, and its cell is lined up with the clean stack at the far atoms. The PAW files are C, H, O, Sb_d_GW and Si_GW. VASP's warning from BRMIX comes once, as a charged cell's run starts from neutral atoms' densities, and is harmless there. Where mixing didn't settle, a run went on by direct minimisation, and any error from FEXCP is that first try's.", "known_errors": "Against measurements, this study's HSE06 values (r²SCAN's at metals) were off on average by 0.32 eV (28.4%) in 55 shifts of atoms at interfaces or defects (with the right sign in 50 of the 51 of 0.3 eV or more), 0.33 eV (12.1%) in 16 shifts between layers (with the right sign in 16 of the 16 of 0.3 eV or more) and 0.42 eV (42% of a typical shift of 1 eV) in 38 lines counted from another element's or from a metal's Fermi level. Our marks are 25% with nine right signs in ten for each of the first two groups, and 0.5 eV for the third. By those, the first misses. Without GeO₂'s values, whose miss led us to change Ge's PAW file, the first group was 0.29 eV (26.6%) off, and the first misses. 49 more measured values have no calculated one. A measured peak's assignment to a bonding is itself often inferred, and some were measured on another shell, as Ga's and Ge's 3d. Of the shifts in the first two groups, O's 12 were 0.50 eV (32.1%) off. As a test of the frozen core, HSE06's shifts between gas molecules were set against all-electron ΔSCF in PySCF: Sb 3d was, in one shift, 0.10 eV (3%) too large; O 1s was, on average over 15 shifts, 0.02 eV (1%) off. In r²SCAN, a cell of twice the area moved six shifts in three clean stacks by up to 0.04 eV (4% of a shift of 1 eV), and a 4 × 4 mesh of k-points by up to 0.01. A shift between two layers includes this model's interface dipole. Its error can only be judged from the band offsets, which have the functional's own error too. In our DFT code's HSE06 its barrier for holes from 4H-SiC into amorphous SiO₂, at its (0001) face, is 0.64 eV (23%) under the median of 4 laboratories' measurements, which span 1.1 eV. Over this study's defects the size checks average 0.02, 0.03 and 0.07 eV at charges 0, ±1 and ±2 (about 9, 3 and 6% of the initial-state changes), though far-reaching forms have none. At ±3 and ±4, where few have one, the correction for the defect's images averages 0.4 eV (25%). No higher charge has one, so those are the least sure. ", "conventions": "A shift is positive where the binding energy is higher, and counts from a layer's mean line in the clean stack: O 1s from that of the amorphous SiO₂. A mean line is that of the layer's regular inner atoms, with their mean initial state and the mean screening of up to three of them. A shift's initial-state part is that of the core's Kohn–Sham level in the ground state, and its final-state part is the rest, which comes from how the hole is screened. Each binding energy is calculated as a difference from the same line in a gas, and put on an absolute scale by the measured O 1s at 539.9 eV in H₂O (as given in Huang, J. Chem. Theory Comput., 20, 7990, 2024). A shift uses no measured value. The valence edge of 4H-SiC is its bulk's, at the layer's middle in the clean stack, in each functional's own bands, and a crystal's includes spin–orbit coupling. Its distance from this cell's last filled level is our DFT code's, with r²SCAN's for PBEsol. A measurement from the Fermi level is higher by that level's height over the edge. An IAO charge is an atom's charge in our DFT code's intrinsic atomic orbitals, in HSE06, without the hole. Atoms keep their numbers in the clean stack. A depth counts from the plane that divides two layers, which an interface's own atoms can lie on either side of. Interface 1 is the Si face, (0001), of 4H-SiC under SiO₂. Interface 2 is the C face, (000-1), of 4H-SiC under SiO₂. Added atoms follow the last. A change is an atom's binding energy with the defect, less its own in the clean stack. Places in Å count from the defect's centre, with z across the layers.", "mean_lines_of_the_clean_stack": [{"line": "O 1s", "layer": "amorphous SiO₂", "inner_atoms": 29, "of_which_a_hole_counts_in_the_mean": 3, "shift_eV": "the zero", "O 1s binding energy from the valence edge of 4H-SiC, eV": {"HSE06": 530.75, "r²SCAN": 531.24, "PBEsol": 531.48}, "standard_deviation_of_their_initial_state_shifts_in_PBEsol_eV": 0.14, "slope_of_the_layer's_initial_state_shifts_along_z_in_PBEsol_eV_per_nm": 0.25, "part of the line that is screening by the other layers, in the continuum model, eV": -0.17}], "the_same_atoms_in_the_clean_stack": [{"atom": "O224", "place": "3.0 Å into the amorphous SiO₂ from interface 1", "bonds_angstrom": {"Si205": 1.611, "Si188": 1.66}, "bond_angles_degrees": [119], "iao_charge": -0.92, "O 1s shift, eV": {"HSE06": -0.21, "r²SCAN": -0.2, "PBEsol": -0.24}, "parts_of_PBEsol's_shift_eV": {"initial_state": 0.01, "final_state": -0.25}}, {"atom": "O274", "place": "4.7 Å into the amorphous SiO₂ from interface 1", "bonds_angstrom": {"Si199": 1.595, "Si188": 1.61}, "bond_angles_degrees": [153], "iao_charge": -0.92, "O 1s shift, eV": {"HSE06": -0.27, "r²SCAN": -0.24, "PBEsol": -0.27}, "parts_of_PBEsol's_shift_eV": {"initial_state": -0.25, "final_state": -0.02}}], "with_the_defect": [{"charge": "0", "net_spin_moment_mu_B": 0, "Fermi levels at which our DFT code's HSE06 has it lowest of the charges that stayed at the defect, in eV over the valence edge of 4H-SiC where that layer comes nearest, in a gap of 3.13 eV": [0.0, 3.13], "place": "4.8 Å into the amorphous SiO₂ from interface 1", "new_bonds_angstrom": {"O224–Sb283": 2.01, "O274–Sb283": 1.94, "O276–Sb283": 1.94}, "atoms_with_a_hole": [{"atom": "Sb283", "which": "added", "place": "4.8 Å into the amorphous SiO₂ from interface 1", "bonds_angstrom": {"O276": 1.936, "O274": 1.94, "O224": 2.012}, "bond_angles_degrees": [88, 89, 95], "iao_charge": 1.55, "Sb 3d binding energy from the valence edge of 4H-SiC, less that of gaseous SbH₃ from the vacuum, eV": {"HSE06": -6.43, "r²SCAN": -6.11, "PBEsol": -6.0}}, {"atom": "O224", "which": "bonded to the added Sb", "place": "2.9 Å into the amorphous SiO₂ from interface 1", "bonds_angstrom": {"Si205": 1.6, "Sb283": 2.012}, "bond_angles_degrees": [112], "iao_charge": -0.92, "O 1s shift, eV": {"HSE06": -1.2, "r²SCAN": -1.2, "PBEsol": -1.19}, "parts_of_PBEsol's_shift_eV": {"initial_state": -0.34, "final_state": -0.85}, "change_eV": {"HSE06": -1.0, "r²SCAN": -1.0, "PBEsol": -0.95}, "parts_of_PBEsol's_change_eV": {"initial_state": -0.36, "final_state": -0.59}}, {"atom": "O274", "which": "bonded to the added Sb", "place": "4.8 Å into the amorphous SiO₂ from interface 1", "bonds_angstrom": {"Si199": 1.59, "Sb283": 1.94}, "bond_angles_degrees": [142], "iao_charge": -0.93, "O 1s shift, eV": {"HSE06": -1.22, "r²SCAN": -1.2, "PBEsol": -1.19}, "parts_of_PBEsol's_shift_eV": {"initial_state": -0.55, "final_state": -0.64}, "change_eV": {"HSE06": -0.95, "r²SCAN": -0.96, "PBEsol": -0.92}, "parts_of_PBEsol's_change_eV": {"initial_state": -0.3, "final_state": -0.62}}], "near_atoms_angstrom": {"Sb283": [0.0, 0.0, 0.0], "O276": [1.73, -0.1, 0.86], "O274": [-0.02, -1.94, -0.03], "O224": [0.75, -0.01, -1.87], "O248": [-1.65, -0.77, -2.03], "O245": [1.19, 2.65, -0.42], "Si205": [-0.34, -0.45, -2.95], "Si203": [3.11, -0.32, 0.06], "Si199": [-0.97, -3.18, -0.31], "O235": [-1.04, 2.77, -1.67], "O259": [-3.11, -0.75, 1.4], "O244": [3.06, -1.61, -0.92], "O247": [3.36, 1.07, -0.76], "Si218": [0.0, 3.67, -0.83], "O280": [-2.54, -2.79, -0.19], "Si207": [2.81, 2.57, -0.53], "Si211": [-3.15, -0.27, -2.37]}, "PBEsol's initial-state changes of the near atoms' lines, with no hole, eV": {"O276 1s": -0.2, "O274 1s": -0.3, "O224 1s": -0.36, "O248 1s": 0.15, "O245 1s": 0.25, "Si205 2p": -0.17, "Si203 2p": -0.23, "Si199 2p": -0.23, "O235 1s": 0.15, "O259 1s": 0.1, "O244 1s": -0.17, "O247 1s": -0.1, "Si218 2p": 0.12, "O280 1s": -0.06, "Si207 2p": 0.04, "Si211 2p": 0.07}}], "agreement_of_the_functionals_on_the_changes": {"margin": 0.1, "all methods": {"on_each_atom's_sign": {"agree": 2, "disagree": 0}, "on_each_pair's_order": {"agree": 0, "disagree": 0, "too_close_to_tell": 1}}, "r²SCAN against HSE06": {"on_each_atom's_sign": {"agree": 2, "disagree": 0}, "on_each_pair's_order": {"agree": 0, "disagree": 0, "too_close_to_tell": 1}, "mean_difference": -0.005, "mean_absolute_difference_as_percent_of_the_mean_size": 0.5, "mean_absolute_difference_in_changes_between_atoms_as_percent_of_their_mean_size": null}, "PBEsol against HSE06": {"on_each_atom's_sign": {"agree": 2, "disagree": 0}, "on_each_pair's_order": {"agree": 0, "disagree": 0, "too_close_to_tell": 1}, "mean_difference": 0.04, "mean_absolute_difference_as_percent_of_the_mean_size": 4.1, "mean_absolute_difference_in_changes_between_atoms_as_percent_of_their_mean_size": null}}, "median minutes for one hole on 32 CPUs, with each functional starting from the last one's orbitals": {"PBEsol": 3.5, "r²SCAN": 4.7, "HSE06": 22.1}, "run_times": ["single points of the ground state in VASP, in PBEsol, then r²SCAN, then HSE06, 2 runs (281 to 282 atoms): 1,246 to 3,958 s each on 32 vCPUs (AMD EPYC, Intel Xeon).", "single points with a core hole in VASP, in PBEsol, then r²SCAN, then HSE06, 7 runs (281 to 282 atoms): 676 to 3,555 s each on 32 vCPUs (AMD EPYC, Intel Xeon)."]}